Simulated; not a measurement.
{"material": "amorphous Zr₀.₇Y₀.₃O₁.₈₅ on Ge", "family": "amorphous insulators on silicon, germanium and other cubic channels", "design": {"channel": "Ge", "host": "Zr", "guest": "Y", "share": 0.3, "nitrogen": 0}, "what": "one periodic stack of amorphous Zr₀.₇Y₀.₃O₁.₈₅ and Ge(001), with two interfaces", "formula": "Y12Zr28Ge88O90", "method": "A stack is periodic, with two abrupt interfaces on Ge(001), and has no native oxide, interlayer, hydrogen or fixed charge. The insulator has just enough extra anions to take the electrons of the faces' cut bonds. The insulator was melted and quenched between the faces by the learned potential PET-MAD, with every mass set to 25 u, under restraints that keep the channel whole, its back bonds free of anions, the anions apart and the film unpolarised. Then r²SCAN relaxed it for up to about eight steps at one k-point, with the channel's inner planes held, and lined up the two sides by the potentials at their atoms. The insulator's edges are medians over 6 cells of the glass alone, which PET-MAD quenched and r²SCAN relaxed. They are from PBE0 with 1/ε∞ of exact exchange, in one snapshot of PET-MAD's zero-point and 300 K vibrations. The channel's edges are HSE06's at r²SCAN's lattice, with the valence edge raised as spin–orbit coupling raises r²SCAN's. The code is our DFT code, but for the channel's lattice and spin–orbit shift and the glass's ε∞, which are VASP's.", "check_against_measurements": {"summary": "This method failed its check, against internal photoemission from one group on 12 channels and photoemission from seven groups on silicon. Between channels, a change in the insulator's conduction edge over the channel's valence edge was 0.68 eV off (root mean square), where 0.5 was allowed and predicting no change gives 0.70. A change of insulator was 0.69 eV off for electrons, against 0.64, and 0.87 for holes, against 0.92. Without silica, both were about twice as far off as predicting no change. Against internal photoemission, the conduction edges of insulators other than silica lay 0.5 eV too low on silicon, on average, and 0.5 eV too high on germanium. Barriers for holes were 0.7 eV too high on average, and Al₂O₃'s and HfO₂'s on silicon 0.9 to 2.3 eV too high. Nine of the alloy channels weren't compared, SiGe among them. The channel's gap, which the barrier for electrons subtracts, is unchecked, as are the density, the permittivity and the bonds.", "properties": {}}, "caveats": ["The potential feels no long-range field, and it sets where the ions near the interface end up, and so the interface's dipole. Melting eight pairs again in r²SCAN moved their mean barriers by up to 0.7 eV, and the standard errors leave that out.", "A stack has a gap if r²SCAN gives it over 0.3 eV at its one k-point. The others are averaged in, and the mean is unsound if they are the majority.", "By our own rule, a cell is partly crystallised if its cations' strongest Bragg peak is over half a perfect crystal's. Glassy ones have 0.15 to 0.4 of it, and some lie between.", "The hybrid's gaps of these glasses can miss those of real films by about 2 eV either way. Silica's is 9.9 eV against a measured 8.9 (Afanas'ev and Stesmans, 2000)."], "this_stack": {"electron_barrier_ev": 2.629, "hole_barrier_ev": 2.531, "r2scan_gap_at_one_k_point_ev": 0.555}, "mean_of_all_stacks": {"electron_barrier_ev": 2.369, "hole_barrier_ev": 2.79, "percent_with_a_gap": 100.0}, "partly_crystallised": false, "strongest_bragg_peak_of_the_cations": 0.33, "mean_atom_of_the_channel_faces": {"bonds_to_insulator_anions": 1.938, "bonds_to_insulator_cations": 0.0, "bonds_along_the_face": 0.0, "share_with_under_four_bonds": 0.062}, "largest_force_left_ev_angstrom": 0.036, "quench_ps": 13.8, "structure_from_learned_potential": {"lattice_angstrom": [[11.361, 0.0, 0.0], [0.0, 11.361, 0.0], [0.0, 0.0, 30.476]], "sites_fractional": [["Ge", 0.9926, 0.0077, 0.478], ["Ge", 0.2864, 0.2764, 0.4695], ["Ge", 0.0025, 0.5182, 0.4707], ["Ge", 0.2245, 0.7342, 0.4683], ["Ge", 0.5159, 0.0255, 0.4638], ["Ge", 0.7189, 0.2385, 0.4651], ["Ge", 0.47, 0.5124, 0.4708], ["Ge", 0.7852, 0.7807, 0.4641], ["Ge", 0.1231, 0.3736, 0.4258], ["Ge", 0.379, 0.1354, 0.4172], ["Ge", 0.1177, 0.8885, 0.4241], ["Ge", 0.3633, 0.6316, 0.4181], ["Ge", 0.6172, 0.3941, 0.4233], ["Ge", 0.8737, 0.1267, 0.4226], ["Ge", 0.627, 0.8782, 0.4212], ["Ge", 0.881, 0.6322, 0.4173], ["Ge", 0.9996, 0.2513, 0.3758], ["Ge", 0.2512, 0.0015, 0.3752], ["Ge", 0.008, 0.7565, 0.3729], ["Ge", 0.2444, 0.497, 0.3742], ["Ge", 0.5053, 0.2603, 0.373], ["Ge", 0.751, 0.0019, 0.3738], ["Ge", 0.5004, 0.7516, 0.3747], ["Ge", 0.7513, 0.5031, 0.3745], ["Ge", 0.125, 0.125, 0.3262], ["Ge", 0.375, 0.375, 0.3262], ["Ge", 0.125, 0.625, 0.3262], ["Ge", 0.375, 0.875, 0.3262], ["Ge", 0.625, 0.125, 0.3262], ["Ge", 0.875, 0.375, 0.3262], ["Ge", 0.625, 0.625, 0.3262], ["Ge", 0.875, 0.875, 0.3262], ["Ge", 0.0, 0.0, 0.2796], ["Ge", 0.25, 0.25, 0.2796], ["Ge", 0.0, 0.5, 0.2796], ["Ge", 0.25, 0.75, 0.2796], ["Ge", 0.5, 0.0, 0.2796], ["Ge", 0.75, 0.25, 0.2796], ["Ge", 0.5, 0.5, 0.2796], ["Ge", 0.75, 0.75, 0.2796], ["Ge", 0.125, 0.375, 0.233], ["Ge", 0.375, 0.125, 0.233], ["Ge", 0.125, 0.875, 0.233], ["Ge", 0.375, 0.625, 0.233], ["Ge", 0.625, 0.375, 0.233], ["Ge", 0.875, 0.125, 0.233], ["Ge", 0.625, 0.875, 0.233], ["Ge", 0.875, 0.625, 0.233], ["Ge", 0.0, 0.25, 0.1864], ["Ge", 0.25, 0.0, 0.1864], ["Ge", 0.0, 0.75, 0.1864], ["Ge", 0.25, 0.5, 0.1864], ["Ge", 0.5, 0.25, 0.1864], ["Ge", 0.75, 0.0, 0.1864], ["Ge", 0.5, 0.75, 0.1864], ["Ge", 0.75, 0.5, 0.1864], ["Ge", 0.125, 0.125, 0.1398], ["Ge", 0.375, 0.375, 0.1398], ["Ge", 0.125, 0.625, 0.1398], ["Ge", 0.375, 0.875, 0.1398], ["Ge", 0.625, 0.125, 0.1398], ["Ge", 0.875, 0.375, 0.1398], ["Ge", 0.625, 0.625, 0.1398], ["Ge", 0.875, 0.875, 0.1398], ["Ge", 0.0046, 0.9958, 0.0905], ["Ge", 0.2486, 0.2515, 0.0895], ["Ge", 0.0063, 0.4961, 0.0924], ["Ge", 0.2472, 0.7565, 0.0902], ["Ge", 0.497, 0.0025, 0.0947], ["Ge", 0.7498, 0.2511, 0.095], ["Ge", 0.4967, 0.5036, 0.0924], ["Ge", 0.7519, 0.7496, 0.0926], ["Ge", 0.128, 0.3793, 0.0399], ["Ge", 0.3775, 0.1224, 0.0451], ["Ge", 0.121, 0.8736, 0.037], ["Ge", 0.382, 0.638, 0.0447], ["Ge", 0.6269, 0.3777, 0.0498], ["Ge", 0.8757, 0.127, 0.0498], ["Ge", 0.6268, 0.8829, 0.0502], ["Ge", 0.8846, 0.6261, 0.0481], ["Ge", 0.9634, 0.2707, 0.0006], ["Ge", 0.2721, 0.9891, 0.993], ["Ge", 0.0082, 0.7178, 0.9909], ["Ge", 0.2451, 0.5326, 0.9971], ["Ge", 0.5327, 0.2266, 0.0042], ["Ge", 0.7376, 0.0185, 0.0042], ["Ge", 0.4999, 0.784, 0.9979], ["Ge", 0.7651, 0.4935, 0.0055], ["O", 0.9709, 0.0391, 0.7837], ["O", 0.9693, 0.3687, 0.8333], ["O", 0.1262, 0.622, 0.9757], ["O", 0.6522, 0.4589, 0.6965], ["O", 0.8142, 0.7423, 0.6157], ["O", 0.7553, 0.2548, 0.6144], ["Y", 0.5764, 0.3303, 0.6469], ["O", 0.4254, 0.1911, 0.619], ["O", 0.5026, 0.8562, 0.8489], ["O", 0.6375, 0.1242, 0.9825], ["Zr", 0.0784, 0.1345, 0.726], ["O", 0.6162, 0.133, 0.4858], ["O", 0.9845, 0.7001, 0.6946], ["O", 0.1238, 0.6158, 0.4845], ["O", 0.7474, 0.0099, 0.6908], ["O", 0.5629, 0.7609, 0.7727], ["O", 0.3912, 0.8981, 0.594], ["O", 0.7972, 0.1219, 0.8515], ["O", 0.7702, 0.9008, 0.8705], ["Y", 0.1257, 0.7482, 0.841], ["O", 0.38, 0.8741, 0.9766], ["O", 0.7155, 0.6727, 0.8717], ["O", 0.9086, 0.9907, 0.6287], ["O", 0.1792, 0.094, 0.5872], ["Zr", 0.0424, 0.3203, 0.8977], ["O", 0.4388, 0.1849, 0.7192], ["O", 0.0274, 0.154, 0.8656], ["Y", 0.3617, 0.8898, 0.8989], ["O", 0.1829, 0.5301, 0.8232], ["Zr", 0.6185, 0.6169, 0.7355], ["O", 0.2779, 0.1558, 0.8409], ["Y", 0.852, 0.5216, 0.8643], ["O", 0.0788, 0.2171, 0.7893], ["O", 0.9859, 0.2039, 0.9484], ["Zr", 0.3659, 0.187, 0.7812], ["O", 0.951, 0.657, 0.8259], ["O", 0.7963, 0.5482, 0.7543], ["O", 0.2179, 0.5798, 0.6878], ["O", 0.912, 0.4025, 0.6779], ["O", 0.6848, 0.7139, 0.6861], ["Zr", 0.4259, 0.7281, 0.564], ["O", 0.0383, 0.9415, 0.7021], ["O", 0.243, 0.7243, 0.8943], ["O", 0.6822, 0.2256, 0.6986], ["O", 0.3178, 0.8124, 0.7243], ["O", 0.7113, 0.0107, 0.7801], ["Zr", 0.3136, 0.2303, 0.6689], ["O", 0.2615, 0.2025, 0.5197], ["Y", 0.2968, 0.5374, 0.8833], ["Zr", 0.8347, 0.3626, 0.5676], ["Y", 0.8427, 0.8412, 0.6774], ["O", 0.5365, 0.5071, 0.6199], ["O", 0.8975, 0.215, 0.7344], ["Y", 0.3663, 0.0709, 0.5641], ["O", 0.9164, 0.741, 0.9439], ["O", 0.4505, 0.3783, 0.8722], ["Zr", 0.1503, 0.2806, 0.5699], ["O", 0.9806, 0.2709, 0.5681], ["Zr", 0.8495, 0.9216, 0.8048], ["O", 0.5871, 0.7904, 0.9492], ["Zr", 0.1536, 0.5916, 0.5613], ["Zr", 0.5548, 0.685, 0.8381], ["Zr", 0.3824, 0.5531, 0.6553], ["Y", 0.3614, 0.2144, 0.9031], ["Zr", 0.1328, 0.792, 0.7034], ["O", 0.0516, 0.493, 0.7445], ["O", 0.8798, 0.8955, 0.4816], ["Y", 0.5484, 0.4667, 0.9292], ["O", 0.5286, 0.2117, 0.8117], ["Zr", 0.1306, 0.3849, 0.7872], ["O", 0.0134, 0.9178, 0.8532], ["Zr", 0.7499, 0.7827, 0.9223], ["Zr", 0.0824, 0.4476, 0.6717], ["Zr", 0.947, 0.6436, 0.7599], ["Zr", 0.7901, 0.3776, 0.7247], ["Zr", 0.8919, 0.2128, 0.806], ["O", 0.7712, 0.7026, 0.5125], ["O", 0.1812, 0.428, 0.5383], ["O", 0.461, 0.7197, 0.6441], ["O", 0.4797, 0.6018, 0.5165], ["O", 0.9412, 0.5035, 0.5245], ["O", 0.5099, 0.9657, 0.6875], ["O", 0.775, 0.522, 0.5906], ["O", 0.4813, 0.2931, 0.9563], ["O", 0.0118, 0.1614, 0.6626], ["O", 0.2576, 0.9068, 0.8307], ["O", 0.3078, 0.3618, 0.7797], ["Y", 0.9084, 0.0359, 0.9014], ["O", 0.847, 0.3688, 0.9872], ["O", 0.1591, 0.2998, 0.7149], ["O", 0.2516, 0.0413, 0.9391], ["O", 0.4496, 0.5883, 0.7181], ["O", 0.3681, 0.6898, 0.8108], ["O", 0.199, 0.8568, 0.6458], ["O", 0.76, 0.3102, 0.5138], ["O", 0.3438, 0.5048, 0.9544], ["O", 0.4019, 0.3862, 0.6735], ["O", 0.6888, 0.4136, 0.879], ["O", 0.9671, 0.467, 0.9134], ["Zr", 0.8763, 0.6627, 0.5624], ["O", 0.061, 0.5281, 0.6132], ["Zr", 0.1372, 0.052, 0.8245], ["O", 0.4688, 0.0588, 0.8937], ["Zr", 0.3951, 0.8566, 0.7842], ["O", 0.277, 0.7472, 0.5223], ["O", 0.2086, 0.3512, 0.8997], ["O", 0.0348, 0.724, 0.5588], ["O", 0.2163, 0.0818, 0.6775], ["O", 0.224, 0.0671, 0.7641], ["Zr", 0.0889, 0.0092, 0.6343], ["Y", 0.5979, 0.037, 0.8433], ["Y", 0.2899, 0.5871, 0.7594], ["O", 0.478, 0.6087, 0.8884], ["O", 0.1269, 0.725, 0.7668], ["O", 0.6993, 0.5655, 0.9609], ["O", 0.5783, 0.5322, 0.7991], ["O", 0.193, 0.3344, 0.6313], ["O", 0.4751, 0.0155, 0.7799], ["O", 0.7994, 0.9529, 0.9569], ["Zr", 0.8348, 0.1423, 0.6605], ["O", 0.8563, 0.8046, 0.7578], ["O", 0.7519, 0.3259, 0.7912], ["Zr", 0.6011, 0.07, 0.7266], ["O", 0.3086, 0.6135, 0.5947], ["Zr", 0.5904, 0.3732, 0.8285], ["Zr", 0.3864, 0.8711, 0.6599], ["Zr", 0.655, 0.6448, 0.6239], ["O", 0.4425, 0.9737, 0.5094], ["O", 0.5953, 0.7393, 0.5759], ["O", 0.3968, 0.3789, 0.4853]]}, "structure_after_r2scan": {"lattice_angstrom": [[11.361, 0.0, 0.0], [0.0, 11.361, 0.0], [0.0, 0.0, 30.476]], "sites_fractional": [["Ge", 0.9875, 0.9958, 0.484], ["Ge", 0.2781, 0.2647, 0.4705], ["Ge", 0.0069, 0.5155, 0.4705], ["Ge", 0.2251, 0.7297, 0.4678], ["Ge", 0.5166, 0.0222, 0.4634], ["Ge", 0.7251, 0.2328, 0.463], ["Ge", 0.4634, 0.499, 0.4709], ["Ge", 0.7814, 0.7733, 0.4631], ["Ge", 0.1211, 0.3685, 0.4259], ["Ge", 0.3757, 0.1301, 0.4175], ["Ge", 0.1151, 0.887, 0.4236], ["Ge", 0.3644, 0.6268, 0.4167], ["Ge", 0.6178, 0.3886, 0.4218], ["Ge", 0.8823, 0.1176, 0.4217], ["Ge", 0.6256, 0.8746, 0.4208], ["Ge", 0.8826, 0.6281, 0.4174], ["Ge", 0.9982, 0.2486, 0.3749], ["Ge", 0.2493, 0.9984, 0.3744], ["Ge", 0.0073, 0.7547, 0.3733], ["Ge", 0.2425, 0.4937, 0.3744], ["Ge", 0.5021, 0.2563, 0.3735], ["Ge", 0.7511, 0.0006, 0.3743], ["Ge", 0.4998, 0.75, 0.3739], ["Ge", 0.7507, 0.5019, 0.374], ["Ge", 0.125, 0.125, 0.3262], ["Ge", 0.375, 0.375, 0.3262], ["Ge", 0.125, 0.625, 0.3262], ["Ge", 0.375, 0.875, 0.3262], ["Ge", 0.625, 0.125, 0.3262], ["Ge", 0.875, 0.375, 0.3262], ["Ge", 0.625, 0.625, 0.3262], ["Ge", 0.875, 0.875, 0.3262], ["Ge", 0.0, 0.0, 0.2796], ["Ge", 0.25, 0.25, 0.2796], ["Ge", 0.0, 0.5, 0.2796], ["Ge", 0.25, 0.75, 0.2796], ["Ge", 0.5, 0.0, 0.2796], ["Ge", 0.75, 0.25, 0.2796], ["Ge", 0.5, 0.5, 0.2796], ["Ge", 0.75, 0.75, 0.2796], ["Ge", 0.125, 0.375, 0.233], ["Ge", 0.375, 0.125, 0.233], ["Ge", 0.125, 0.875, 0.233], ["Ge", 0.375, 0.625, 0.233], ["Ge", 0.625, 0.375, 0.233], ["Ge", 0.875, 0.125, 0.233], ["Ge", 0.625, 0.875, 0.233], ["Ge", 0.875, 0.625, 0.233], ["Ge", 0.0, 0.25, 0.1864], ["Ge", 0.25, 0.0, 0.1864], ["Ge", 0.0, 0.75, 0.1864], ["Ge", 0.25, 0.5, 0.1864], ["Ge", 0.5, 0.25, 0.1864], ["Ge", 0.75, 0.0, 0.1864], ["Ge", 0.5, 0.75, 0.1864], ["Ge", 0.75, 0.5, 0.1864], ["Ge", 0.125, 0.125, 0.1398], ["Ge", 0.375, 0.375, 0.1398], ["Ge", 0.125, 0.625, 0.1398], ["Ge", 0.375, 0.875, 0.1398], ["Ge", 0.625, 0.125, 0.1398], ["Ge", 0.875, 0.375, 0.1398], ["Ge", 0.625, 0.625, 0.1398], ["Ge", 0.875, 0.875, 0.1398], ["Ge", 0.0048, 0.9947, 0.0911], ["Ge", 0.249, 0.249, 0.0901], ["Ge", 0.0073, 0.4937, 0.0929], ["Ge", 0.2481, 0.7551, 0.0904], ["Ge", 0.4979, 0.0, 0.0949], ["Ge", 0.7496, 0.2501, 0.0947], ["Ge", 0.4976, 0.5014, 0.0929], ["Ge", 0.7527, 0.7475, 0.0935], ["Ge", 0.1259, 0.3734, 0.04], ["Ge", 0.376, 0.1175, 0.045], ["Ge", 0.1197, 0.8703, 0.037], ["Ge", 0.3795, 0.6318, 0.0452], ["Ge", 0.6246, 0.3749, 0.0485], ["Ge", 0.8722, 0.1207, 0.0497], ["Ge", 0.6255, 0.8768, 0.0505], ["Ge", 0.8821, 0.6214, 0.049], ["Ge", 0.9608, 0.2638, 0.0016], ["Ge", 0.2728, 0.9807, 0.9931], ["Ge", 0.0079, 0.7105, 0.9927], ["Ge", 0.243, 0.5254, 0.9983], ["Ge", 0.5311, 0.2195, 0.0045], ["Ge", 0.7346, 0.01, 0.0042], ["Ge", 0.497, 0.7762, 0.9993], ["Ge", 0.7667, 0.4883, 0.0049], ["O", 0.9701, 0.0141, 0.7834], ["O", 0.9709, 0.3469, 0.8342], ["O", 0.1239, 0.6143, 0.9772], ["O", 0.636, 0.4172, 0.7068], ["O", 0.8047, 0.7261, 0.6144], ["O", 0.7341, 0.236, 0.6121], ["Y", 0.5624, 0.3015, 0.6548], ["O", 0.4105, 0.1684, 0.6206], ["O", 0.5007, 0.8333, 0.8481], ["O", 0.6368, 0.1184, 0.9835], ["Zr", 0.068, 0.1083, 0.7282], ["O", 0.6228, 0.1273, 0.4814], ["O", 0.9804, 0.6662, 0.6941], ["O", 0.1308, 0.6091, 0.4856], ["O", 0.7444, 0.9777, 0.6876], ["O", 0.5607, 0.7339, 0.7728], ["O", 0.3868, 0.8823, 0.5942], ["O", 0.7934, 0.0934, 0.8532], ["O", 0.7721, 0.8717, 0.8708], ["Y", 0.1271, 0.724, 0.8403], ["O", 0.3762, 0.8624, 0.9776], ["O", 0.7124, 0.6487, 0.8724], ["O", 0.9033, 0.9627, 0.6222], ["O", 0.1675, 0.0742, 0.5881], ["Zr", 0.0435, 0.2987, 0.8989], ["O", 0.4395, 0.1668, 0.7177], ["O", 0.0225, 0.1302, 0.8672], ["Y", 0.362, 0.8671, 0.8988], ["O", 0.1834, 0.504, 0.823], ["Zr", 0.6142, 0.586, 0.7362], ["O", 0.2795, 0.1291, 0.8413], ["Y", 0.8511, 0.4977, 0.8638], ["O", 0.0836, 0.1898, 0.7926], ["O", 0.9853, 0.1913, 0.9506], ["Zr", 0.3662, 0.1589, 0.7811], ["O", 0.9501, 0.6346, 0.8263], ["O", 0.7967, 0.5202, 0.7557], ["O", 0.2127, 0.5672, 0.6869], ["O", 0.9043, 0.3815, 0.6794], ["O", 0.6841, 0.6786, 0.6863], ["Zr", 0.4166, 0.715, 0.5635], ["O", 0.0286, 0.9051, 0.6991], ["O", 0.2433, 0.7026, 0.8938], ["O", 0.6895, 0.1918, 0.6983], ["O", 0.315, 0.7921, 0.7232], ["O", 0.7128, 0.9835, 0.7796], ["Zr", 0.3002, 0.2085, 0.6704], ["O", 0.2515, 0.1855, 0.5195], ["Y", 0.2952, 0.5135, 0.8842], ["Zr", 0.8201, 0.3448, 0.5699], ["Y", 0.8421, 0.8097, 0.678], ["O", 0.5387, 0.4821, 0.6257], ["O", 0.9051, 0.2073, 0.7433], ["Y", 0.3557, 0.0534, 0.5647], ["O", 0.915, 0.7328, 0.946], ["O", 0.449, 0.3613, 0.8732], ["Zr", 0.1359, 0.2574, 0.5707], ["O", 0.9649, 0.2512, 0.5722], ["Zr", 0.851, 0.8939, 0.8053], ["O", 0.5795, 0.7723, 0.9497], ["Zr", 0.1394, 0.5647, 0.5638], ["Zr", 0.553, 0.6623, 0.8383], ["Zr", 0.3771, 0.5351, 0.6544], ["Y", 0.3642, 0.1924, 0.9025], ["Zr", 0.132, 0.7564, 0.701], ["O", 0.0553, 0.4714, 0.7448], ["O", 0.8746, 0.8857, 0.4827], ["Y", 0.5495, 0.4516, 0.9295], ["O", 0.5246, 0.1874, 0.8144], ["Zr", 0.129, 0.3583, 0.7876], ["O", 0.0143, 0.8936, 0.8526], ["Zr", 0.7451, 0.7565, 0.9241], ["Zr", 0.0724, 0.4238, 0.6741], ["Zr", 0.9449, 0.6186, 0.7603], ["Zr", 0.7889, 0.3467, 0.7286], ["Zr", 0.8945, 0.1894, 0.8103], ["O", 0.763, 0.6921, 0.5106], ["O", 0.1694, 0.4039, 0.5382], ["O", 0.4567, 0.7008, 0.6422], ["O", 0.4666, 0.5839, 0.5172], ["O", 0.9458, 0.498, 0.5239], ["O", 0.508, 0.9435, 0.6871], ["O", 0.7693, 0.5093, 0.5882], ["O", 0.4796, 0.2791, 0.9555], ["O", 0.9874, 0.129, 0.6665], ["O", 0.2586, 0.883, 0.8302], ["O", 0.3054, 0.3318, 0.7786], ["Y", 0.9054, 0.0069, 0.9019], ["O", 0.8461, 0.3623, 0.987], ["O", 0.1472, 0.2753, 0.7156], ["O", 0.2521, 0.0279, 0.9388], ["O", 0.4446, 0.5673, 0.7169], ["O", 0.3636, 0.6669, 0.8094], ["O", 0.1962, 0.8358, 0.6451], ["O", 0.7612, 0.3031, 0.5122], ["O", 0.3395, 0.4915, 0.9558], ["O", 0.3823, 0.3677, 0.6728], ["O", 0.6866, 0.3922, 0.8809], ["O", 0.9698, 0.4478, 0.9126], ["Zr", 0.8678, 0.651, 0.5604], ["O", 0.0515, 0.5017, 0.6143], ["Zr", 0.1373, 0.0281, 0.8253], ["O", 0.4703, 0.0345, 0.8941], ["Zr", 0.3936, 0.8319, 0.7832], ["O", 0.287, 0.7604, 0.5184], ["O", 0.2099, 0.3278, 0.9004], ["O", 0.0301, 0.7055, 0.5612], ["O", 0.201, 0.0616, 0.6785], ["O", 0.2219, 0.0434, 0.7638], ["Zr", 0.0807, 0.982, 0.6353], ["Y", 0.5982, 0.0119, 0.8435], ["Y", 0.2867, 0.56, 0.7592], ["O", 0.4745, 0.5905, 0.889], ["O", 0.1244, 0.7011, 0.7657], ["O", 0.7058, 0.5603, 0.9588], ["O", 0.5746, 0.508, 0.8005], ["O", 0.1767, 0.3072, 0.6321], ["O", 0.4758, 0.9919, 0.7788], ["O", 0.7891, 0.9385, 0.9569], ["Zr", 0.8204, 0.1043, 0.6507], ["O", 0.8544, 0.7784, 0.7577], ["O", 0.7497, 0.3017, 0.7958], ["Zr", 0.6047, 0.0416, 0.7264], ["O", 0.2999, 0.5948, 0.5929], ["Zr", 0.5895, 0.3489, 0.8298], ["Zr", 0.383, 0.8517, 0.66], ["Zr", 0.6478, 0.6273, 0.6222], ["O", 0.4499, 0.9769, 0.5108], ["O", 0.5867, 0.7192, 0.5736], ["O", 0.3915, 0.365, 0.4839]]}, "definitions": "The barrier for holes is the channel's valence edge less the insulator's, and that for electrons is the insulator's conduction edge less the channel's. By our own rule, the glass's valence edge passes over one filled level for every 20 anions, which in oxides usually puts it 0.2 to 0.7 eV under the highest, and with nitrogen can put it further. Its conduction edge passes over up to as many empty levels that are spread over fewer than ten atoms.", "run_times": ["r²SCAN and HSE06 on the channel's crystal in our DFT code (8 atoms): 44 s on 16 vCPUs (Intel Xeon).", "melt, quench and vibrations of the glass with PET-MAD, 6 runs (97 atoms): 1,928 to 1,986 s each on 4 vCPUs (AMD EPYC).", "r²SCAN relaxation of the glass in our DFT code, 6 runs (97 atoms): 87 to 364 s each on 16 vCPUs (AMD EPYC, Intel Xeon).", "levels of the glass in our DFT code, once with HSE06 and twice with dielectric-dependent PBE0, 6 runs (97 atoms): 186 to 723 s each on 16 vCPUs (AMD EPYC, Intel Xeon).", "melt and quench of the insulator on the channel with PET-MAD, 10 runs (218 atoms): 545 to 1,784 s each on 16 vCPUs (AMD EPYC, Intel Xeon).", "r²SCAN relaxation of the stack in our DFT code, 10 runs (218 atoms): 170 to 434 s each on 16 vCPUs (AMD EPYC, Intel Xeon)."]}